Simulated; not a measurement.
{"material": "amorphous SiO₂/largely crystalline HfO₂ with an oxide layer of 50% Be and 50% Zr", "family": "dipole layers between amorphous silica and largely crystalline hafnia", "design": {"dopant": "Zr", "codopant": "Be", "share": 50}, "added_cations_1e14_per_cm2": {"Be": 3.63, "Zr": 3.63}, "method": "Learned potentials made this structure. NEP89 quenched the two films, and PET-MAD relaxed them, and then, with every mass set to 25 u, melted the middle of the stack at 5000 K, held it at 3200 K for 4.5 ps, cooled it to 1400 K in 9 ps and then to 100 K, and relaxed it. r²SCAN at 500 eV (PAW, Γ point, dipole correction) then relaxed it for up to 12 steps, towards 0.12 eV/Å. Atoms tagged 0 stayed where the potentials put them, and those tagged 2 moved as one body. The undoped stacks' and crystalline oxides' values were calculated beforehand in the DFT code, with the same PAW files. A threshold shift is the vacuum step of a blank, which is the same stack with a layer of HfO₂, less this stack's.", "check_against_measurements": "This method missed its check: for six elements, differences between mean shifts were 0.32 V off, where 0.25 was allowed and predicting no change gives 0.44. That supports a large change's direction, and not its size. The other quantities are unchecked. No measured shift was compared for Be. No measured shift was compared for Zr.", "limits": "There is no silicon channel, gate metal or fixed charge, and the layer was put at the interface by hand. The potentials have no explicit long-range electrostatics. PET-MAD's energies favour large dipoles more than r²SCAN's do, so it probably exaggerates differences between layers. The slab's free faces can set its gap. The melt's height is fixed by an assumed volume for each oxide, which the added thickness mostly repeats.", "note": "This is one small glass. Its step scatters from glass to glass by 0.6 to 1.2 V, depending on the layer, so only the mean of many is a prediction. A state's shares are as the DFT code divides it among the atoms, and another division would give other shares.", "zero_of_the_shifts": "The blank only adds HfO₂ to HfO₂, which should shift nothing, yet its vacuum step lies 0.26 ± 0.05 V from that of the stack with no layer, for an unknown cause. So the zero of these shifts is unsure by about that much, and those from the blank were mostly more negative than the measured ones.", "threshold_shift_of_all_cells_V": {"mean": 0.034, "standard_error": 0.067, "cells": 128, "mean_from_the_stack_with_no_layer": 0.299}, "r2SCAN": {"vacuum_step_hafnia_less_silica_eV": -1.089, "slab_gap_eV": 3.696, "highest_filled_state_shares": {"Si": 0.0, "O": 0.95, "Hf": 0.04, "Zr": 0.0, "Be": 0.0}, "lowest_empty_state_shares": {"Si": 0.01, "O": 0.34, "Hf": 0.06, "Zr": 0.56, "Be": 0.02}, "threshold_shift_V": -0.993, "largest_force_left_eV_per_angstrom": 0.1, "dopants": {"Be": {"effective_coordination_number": 3.14, "oxygen_bond_angstrom": 1.579, "share_of_its_oxygens_on_Si": 0.58, "share_of_its_oxygens_on_Hf": 0.42}, "Zr": {"effective_coordination_number": 5.54, "oxygen_bond_angstrom": 2.115, "share_of_its_oxygens_on_Si": 0.29, "share_of_its_oxygens_on_Hf": 0.67}}, "Si_O_Si_bridges": 44, "oxygens_on_one_Si": 9, "O_O_bonds": 0}, "structure_from_the_learned_potentials": {"cell_angstrom": [10.5, 10.5, 28.0], "elements": "Si Si Si O O Si O Si O O O O O Si O Si O Si O O O Si O O Si O O O O O Si Si Si O Si Si O Si O O O O Si O Si O O O O O Si Si O O O Si Si O O O Si O O Si O O O O O O O O Hf O O O Hf O O O O O O O O O O O Hf Hf O O O O Hf O Hf Hf Hf Hf Hf O O O O Hf O Hf O Hf Hf O O O O Hf O O Hf O Hf Hf Hf O O Hf Hf O Hf Hf O O O O Hf O O O O O O O O O O O Zr Be Zr Zr Be O Zr Be O O Be O O O O O O O", "tags": "10000010011110101010001000001111110011000001101000111111111011110110100012221221221222211111122111212121121212221121112221122111221221211122122111111111111111111111", "positions_angstrom": [[4.446, 6.564, 11.812], [4.351, 6.326, 8.753], [2.448, 8.462, 7.904], [2.838, 4.144, 6.064], [7.627, 9.33, 5.206], [5.653, 1.527, 7.653], [4.981, 0.912, 8.981], [7.677, 0.293, 5.9], [6.146, 0.677, 6.334], [2.516, 3.304, 13.215], [8.652, 5.202, 12.049], [3.919, 6.552, 10.28], [3.511, 5.411, 12.461], [7.079, 5.138, 6.006], [7.99, 6.391, 17.046], [1.261, 4.443, 6.314], [2.157, 4.206, 10.483], [0.442, 7.311, 6.254], [2.749, 9.89, 12.584], [1.574, 8.473, 6.52], [0.241, 3.421, 5.512], [9.214, 2.897, 5.829], [6.06, 6.412, 11.859], [8.537, 1.519, 5.17], [8.112, 7.9, 5.836], [5.745, 7.101, 8.594], [7.882, 7.853, 7.457], [10.353, 6.924, 7.705], [10.15, 3.716, 10.378], [9.679, 1.607, 15.125], [0.14, 7.495, 9.184], [9.447, 10.025, 10.342], [7.242, 5.428, 11.246], [0.42, 6.124, 9.981], [7.291, 6.694, 8.446], [4.309, 4.074, 6.742], [4.606, 9.751, 10.892], [4.553, 9.426, 12.528], [3.362, 9.729, 8.252], [4.557, 2.524, 7.055], [8.149, 4.062, 5.445], [8.451, 0.153, 7.318], [8.473, 1.536, 8.187], [9.512, 8.57, 9.605], [1.686, 0.312, 11.731], [7.405, 5.312, 7.598], [1.486, 8.384, 9.199], [3.285, 7.091, 7.818], [7.002, 2.208, 8.256], [9.685, 7.836, 5.402], [3.844, 0.008, 9.657], [9.849, 4.136, 11.958], [7.792, 6.225, 9.909], [0.702, 4.881, 12.503], [6.488, 4.009, 11.375], [7.822, 9.02, 12.69], [3.7, 3.266, 14.326], [9.138, 0.912, 9.551], [3.604, 1.778, 15.124], [4.376, 4.826, 8.177], [2.231, 4.473, 12.117], [4.137, 7.864, 12.697], [8.241, 9.813, 11.368], [0.814, 4.581, 9.578], [0.984, 4.418, 7.933], [0.336, 10.178, 11.151], [5.006, 2.796, 13.409], [9.368, 2.627, 7.427], [6.25, 9.361, 12.858], [7.318, 6.586, 5.272], [1.026, 5.926, 5.676], [5.529, 4.662, 5.817], [1.353, 9.944, 18.727], [3.919, 6.436, 21.008], [6.406, 1.19, 22.767], [3.919, 9.935, 21.01], [6.663, 2.926, 18.649], [6.448, 6.436, 20.81], [1.201, 6.432, 20.831], [5.318, 4.672, 19.119], [6.405, 4.687, 22.764], [3.606, 1.182, 22.828], [5.301, 2.939, 17.194], [8.846, 8.184, 22.83], [1.16, 4.682, 22.787], [6.406, 8.192, 22.76], [9.175, 2.929, 21.016], [9.344, 7.81, 15.393], [6.694, 9.953, 18.634], [4.046, 8.148, 17.456], [5.273, 8.262, 19.1], [0.087, 4.679, 19.195], [5.27, 6.461, 17.248], [6.448, 9.943, 20.806], [2.457, 6.433, 22.411], [4.546, 10.289, 14.042], [1.473, 6.459, 18.717], [9.331, 4.711, 17.437], [10.293, 1.181, 21.31], [6.653, 9.784, 15.202], [7.698, 9.934, 22.395], [2.608, 8.331, 18.84], [1.202, 9.934, 20.83], [9.094, 4.736, 15.363], [2.82, 6.535, 17.117], [2.457, 2.932, 22.41], [6.909, 4.481, 14.023], [10.29, 4.681, 21.313], [7.804, 8.215, 18.825], [7.698, 6.434, 22.397], [2.457, 9.933, 22.411], [9.175, 9.932, 21.014], [0.069, 8.197, 19.172], [2.592, 1.054, 18.805], [6.45, 2.932, 20.808], [1.436, 2.981, 18.746], [2.587, 4.749, 18.918], [0.747, 9.434, 14.552], [7.698, 2.93, 22.396], [3.606, 8.183, 22.827], [5.037, 4.686, 21.291], [3.978, 4.732, 17.353], [6.676, 6.39, 18.667], [1.203, 2.927, 20.828], [3.921, 2.934, 21.012], [9.306, 8.107, 17.419], [3.992, 1.318, 17.369], [6.592, 1.355, 14.835], [5.036, 8.187, 21.289], [5.038, 1.185, 21.29], [7.956, 9.926, 16.824], [1.162, 8.184, 22.788], [8.844, 4.68, 22.828], [7.84, 4.629, 18.847], [10.291, 8.183, 21.313], [0.029, 6.408, 17.342], [0.065, 1.176, 19.142], [10.485, 9.912, 17.234], [1.162, 1.185, 22.788], [8.848, 1.18, 22.829], [7.855, 1.163, 18.756], [9.176, 6.433, 21.018], [3.604, 4.685, 22.826], [5.384, 9.915, 16.973], [6.508, 7.812, 15.15], [1.151, 1.159, 13.065], [7.912, 6.456, 14.702], [10.336, 1.786, 13.708], [2.326, 10.441, 14.61], [9.392, 1.206, 17.319], [9.779, 9.044, 14.6], [5.291, 1.131, 19.064], [8.095, 3.006, 14.848], [5.146, 1.406, 14.237], [8.465, 9.79, 14.014], [0.029, 2.967, 17.307], [6.084, 3.809, 12.846], [2.884, 9.962, 16.598], [9.47, 2.878, 12.957], [2.799, 2.954, 17.262], [8.004, 2.899, 16.912], [8.242, 7.502, 12.944], [2.579, 0.775, 10.424], [3.861, 4.487, 15.313]]}, "structure_after_r2SCAN": {"cell_angstrom": [10.5, 10.5, 28.0], "elements": "Si Si Si O O Si O Si O O O O O Si O Si O Si O O O Si O O Si O O O O O Si Si Si O Si Si O Si O O O O Si O Si O O O O O Si Si O O O Si Si O O O Si O O Si O O O O O O O O Hf O O O Hf O O O O O O O O O O O Hf Hf O O O O Hf O Hf Hf Hf Hf Hf O O O O Hf O Hf O Hf Hf O O O O Hf O O Hf O Hf Hf Hf O O Hf Hf O Hf Hf O O O O Hf O O O O O O O O O O O Zr Be Zr Zr Be O Zr Be O O Be O O O O O O O", "tags": "10000010011110101010001000001111110011000001101000111111111011110110100012221221221222211111122111212121121212221121112221122111221221211122122111111111111111111111", "positions_angstrom": [[4.383, 6.496, 11.802], [4.351, 6.326, 8.753], [2.448, 8.462, 7.904], [2.838, 4.144, 6.064], [7.627, 9.33, 5.206], [5.653, 1.527, 7.653], [4.995, 0.915, 8.98], [7.677, 0.293, 5.9], [6.146, 0.677, 6.334], [2.414, 3.229, 13.089], [8.566, 5.142, 12.049], [3.89, 6.529, 10.267], [3.402, 5.379, 12.424], [7.079, 5.138, 6.006], [7.956, 6.32, 16.727], [1.261, 4.443, 6.314], [2.09, 4.172, 10.435], [0.442, 7.311, 6.254], [2.706, 9.828, 12.421], [1.574, 8.473, 6.52], [0.241, 3.421, 5.512], [9.214, 2.897, 5.829], [5.99, 6.301, 11.869], [8.537, 1.519, 5.17], [8.112, 7.9, 5.836], [5.745, 7.101, 8.594], [7.882, 7.853, 7.457], [10.353, 6.924, 7.705], [10.055, 3.747, 10.285], [9.618, 1.49, 14.909], [0.137, 7.498, 9.178], [9.438, 10.033, 10.243], [7.189, 5.389, 11.183], [0.404, 6.135, 9.985], [7.291, 6.694, 8.446], [4.309, 4.074, 6.742], [4.568, 9.677, 10.785], [4.522, 9.351, 12.402], [3.362, 9.729, 8.252], [4.557, 2.524, 7.055], [8.149, 4.062, 5.445], [8.451, 0.153, 7.318], [8.473, 1.536, 8.187], [9.491, 8.57, 9.536], [1.658, 0.287, 11.61], [7.405, 5.312, 7.598], [1.488, 8.377, 9.196], [3.285, 7.091, 7.818], [7.002, 2.208, 8.256], [9.685, 7.836, 5.402], [3.833, 0.023, 9.612], [9.778, 4.101, 11.874], [7.784, 6.245, 9.913], [0.613, 4.849, 12.444], [6.453, 3.958, 11.138], [7.794, 9.014, 12.465], [3.671, 3.155, 14.101], [9.22, 0.958, 9.504], [3.597, 1.678, 14.903], [4.376, 4.826, 8.177], [2.139, 4.44, 12.058], [4.096, 7.811, 12.661], [8.157, 9.886, 11.179], [0.764, 4.592, 9.546], [0.984, 4.418, 7.933], [0.322, 10.121, 11.056], [4.899, 2.64, 13.095], [9.368, 2.627, 7.427], [6.221, 9.327, 12.676], [7.318, 6.586, 5.272], [1.026, 5.926, 5.676], [5.529, 4.662, 5.817], [1.354, 9.874, 18.39], [3.9, 6.37, 20.683], [6.387, 1.124, 22.442], [3.9, 9.87, 20.685], [6.649, 2.86, 18.348], [6.429, 6.371, 20.486], [1.182, 6.366, 20.507], [5.296, 4.605, 18.803], [6.386, 4.622, 22.44], [3.588, 1.117, 22.503], [5.272, 2.856, 16.915], [8.827, 8.118, 22.506], [1.142, 4.617, 22.463], [6.387, 8.127, 22.436], [9.156, 2.864, 20.691], [9.321, 7.707, 15.078], [6.67, 9.876, 18.341], [4.002, 8.061, 17.179], [5.25, 8.192, 18.791], [0.057, 4.619, 18.872], [5.235, 6.396, 16.949], [6.429, 9.878, 20.482], [2.439, 6.368, 22.086], [4.499, 10.182, 13.897], [1.435, 6.383, 18.396], [9.299, 4.64, 17.122], [10.274, 1.115, 20.986], [6.61, 9.703, 14.961], [7.68, 9.869, 22.07], [2.584, 8.231, 18.572], [1.183, 9.869, 20.505], [9.024, 4.652, 15.052], [2.781, 6.463, 16.806], [2.438, 2.866, 22.086], [6.789, 4.287, 13.788], [10.271, 4.615, 20.988], [7.78, 8.135, 18.522], [7.68, 6.368, 22.073], [2.438, 9.868, 22.087], [9.156, 9.866, 20.689], [0.047, 8.132, 18.838], [2.562, 1.015, 18.557], [6.431, 2.867, 20.483], [1.4, 2.913, 18.43], [2.557, 4.681, 18.614], [0.732, 9.306, 14.291], [7.679, 2.865, 22.072], [3.587, 8.118, 22.502], [5.018, 4.62, 20.967], [3.956, 4.664, 17.074], [6.652, 6.324, 18.348], [1.184, 2.862, 20.504], [3.902, 2.869, 20.687], [9.282, 8.03, 17.114], [3.963, 1.253, 17.134], [6.533, 1.27, 14.571], [5.017, 8.122, 20.964], [5.019, 1.12, 20.966], [7.927, 9.839, 16.554], [1.143, 8.119, 22.463], [8.826, 4.615, 22.504], [7.815, 4.571, 18.541], [10.272, 8.118, 20.988], [-0.004, 6.331, 17.013], [0.041, 1.097, 18.815], [10.46, 9.836, 16.91], [1.143, 1.119, 22.463], [8.829, 1.114, 22.505], [7.821, 1.085, 18.468], [9.157, 6.367, 20.694], [3.586, 4.619, 22.501], [5.334, 9.845, 16.687], [6.492, 7.73, 14.873], [1.115, 1.113, 12.938], [7.892, 6.386, 14.391], [10.279, 1.704, 13.528], [2.267, 10.351, 14.428], [9.358, 1.125, 17.037], [9.756, 8.957, 14.325], [5.271, 1.058, 18.771], [8.016, 2.905, 14.591], [5.08, 1.301, 14.013], [8.462, 9.743, 13.786], [-0.005, 2.903, 16.993], [6.0, 3.657, 12.585], [2.783, 9.901, 16.432], [9.412, 2.777, 12.766], [2.768, 2.886, 16.966], [7.965, 2.831, 16.642], [8.222, 7.492, 12.632], [2.566, 0.804, 10.343], [3.91, 4.391, 15.045]]}, "run_times": ["melt and quench of 2 cells with the learned potential PET-MAD, 64 runs (164 atoms): 2,131 to 5,766 s each on 4 vCPUs (AMD EPYC, Intel Xeon).", "r²SCAN relaxation, 128 runs (164 atoms): 101 to 643 s each on 16 vCPUs (AMD EPYC, Intel Xeon).", "HSE06 single point, 4 runs (164 atoms): 531 to 794 s each on 16 vCPUs (AMD EPYC, Intel Xeon)."]}